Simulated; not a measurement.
{"property": "adsorption energy beyond DFT", "adsorbate": "HF", "adsorbate_name": "hydrogen fluoride", "adsorbate_formula": "HF", "surface": "bare Cu(100)", "series": ["Adsorption of the hydrides of C, N, O and F on bare Cu(100), changing the element", "Adsorption of the hydrogen halides on bare Cu(100), changing the halogen", "Adsorption of fluorinating gases on bare Cu(100), changing the gas", "Adsorption of HF on bare Cu, changing the face"], "definition": "The energy of the slab with one adsorbate, less those of the relaxed clean slab and the free adsorbate, so that a negative one means binding. It has no zero-point, thermal or spin–orbit term.", "slab": "The slab was cut from the bulk crystal, with 4 atomic layers. The lowest 2 are held at the bulk's places. Its cell has 64 Cu, and one adsorbate on one side, which is 0.99 per nm².", "structures": "A value beyond DFT is from single points on r²SCAN+rVV10's lattice and structures, and not at its own minimum. The structure with the adsorbate is the lowest found in which it stays whole, from poses that learned potentials proposed. Its F is near enough to the surface's Cu for a long or partial bond.", "methods": {"RPA": "Exact exchange and the RPA's correlation on PBEsol's orbitals, with PAW, cutoffs of 570 eV for the orbitals and 200 eV for the response, and the DFT code's own corrections for that cutoff and for the mesh. It takes the whole slab, without spin, in a cell 20 Å high, with a shifted 2×2 mesh, and the free adsorbate in a box. The slab has Fermi–Dirac smearing of 0.1 eV.", "the functionals": "Plane-wave PAW DFT, with a dipole correction and Gaussian smearing of 0.2 eV, extrapolated to none. r²SCAN+rVV10 relaxed the slabs at a cutoff of 570 eV with a shifted 2×2 mesh, and their energies are single points with a shifted 4×4 mesh. rev-vdW-DF2 and vdW-DF2 each relaxed the lowest structure and its references again, with no search of its own (so a looser form may be lower in it) and with the slab scaled to its own lattice, at 510 eV (570 for vdW-DF2). The free adsorbate is in a box, at Γ with 0.01 eV of smearing. The DFT code's cutoffs are the middle of a smooth edge, and its single points have its search for lower electronic states. The slab's runs have no spin."}, "known_errors": {"beyond DFT": "This sort of face and adsorbate is unchecked against measurements. Against 16 measured energies of NH₃ and small organic molecules on Cu, Ag, Au and Pt, RPA erred by 0.12 eV (18%) on average, and missed our marks for changes between like cases; r²SCAN+rVV10 erred by 0.22 eV (31%) in the same cases. In tests of convergence alone, a finer mesh or a higher response cutoff moved the RPA by 0.01 eV (1%) on average.", "the functionals": "Against 16 measured energies of NH₃ and small organic molecules on Cu, Ag, Au and Pt, r²SCAN+rVV10 failed our check. It missed them by 0.22 eV on average (31% of their mean), always binding too strongly, and changes between like cases by 0.22 eV (42%). The other methods' errors in the energies were 11% in rev-vdW-DF2, 34% in vdW-DF2 and 55% in RPBE (4 cases). None of those adsorbates had F. Against the RPA on its own structures, on Cu, Ru, Mo and TiN, r²SCAN+rVV10 bound molecules more strongly by 0.42 eV on average (44%, in 38 cases), and atoms and radicals by 0.45 eV (12%, in 17). rev-vdW-DF2 did so by 21% and 13%. In 70 random cases, two searches that were at least as thorough as this one differed by over 0.05 eV in five (by up to 1.2 eV, or about 50%), and in a sixth only one of them found a minimum with the molecule whole. So a lower structure is missed in a few per cent or more. In 25 cases, 1.3 to 2 times the area moved the energy by 0.02 eV on average (1%), and 0.19 at most. On ten metallic faces two more held layers moved CO's and O's energies by 0.06 eV on average (2%), and by 0.13 at most."}, "adsorption_energy_eV": {"RPA": -0.02, "r²SCAN+rVV10": -0.25, "rev-vdW-DF2": -0.18, "vdW-DF2": -0.16}, "agreement": "All the methods agree on the sign.", "structure": {"about": "In Å, from the slab's nearest atom, with z along the outward normal.", "cell_ang": [[10.07, 0.0, 0.0], [0.0, 10.07, 0.0], [0.0, 0.0, 22.0]], "adsorbate": ["F 0.56 0.56 2.43", "H 1.16 1.14 2.01"], "nearest_atoms_of_the_slab": ["Cu 0.00 0.00 0.00", "Cu 2.54 0.01 -0.04", "Cu 0.01 2.54 -0.04", "Cu 2.52 2.52 -0.03", "Cu 1.26 1.26 -1.77", "Cu 0.00 -2.52 -0.03", "Cu -2.52 0.00 -0.03", "Cu 2.52 -2.51 -0.04", "Cu -2.51 2.52 -0.04", "Cu 1.26 -1.25 -1.76"]}, "run_times": ["the RPA on PBEsol's orbitals, in the DFT code, 3 runs (2 to 66 atoms): 12 to 135 s each on one H100."]}